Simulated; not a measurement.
{"formula": "Ac2ONF", "space_group": "P3m1", "property": "band gap", "method": {"name": "HSE06, without phonons or spin–orbit coupling, but for the values that name the coupling", "program": "dft", "known_error": "In our tests on 150 semiconductors to which it gave 1 to 4 eV, HSE06 missed the measured gap by 0.3 eV on average, and was up to about 1 eV too narrow in ionic ones."}, "notes": ["The change that spin–orbit coupling makes to the gap is from HSE06 made self-consistent with it.", "In our tests on 16 gaps under 4 eV, HSE06 with the coupling was 0.2 eV narrower than measured on average, and it can be 1 eV narrower in an ionic crystal."], "values": {"band_gap_eV": 2.96, "gap_type": "indirect", "valence_top_at": "H", "conduction_bottom_at": "Γ", "least_direct_gap_eV": 3.44, "least_direct_gap_at": "Γ", "band_gap_with_spin_orbit_eV": 2.67, "least_direct_gap_with_spin_orbit_eV": 3.42}, "structure": {"cell": {"a": 4.241, "c": 6.146}, "sites": [["Ac", "1a", 0, 0, 0], ["Ac", "1b", "1/3", "2/3", 0.4825], ["O", "1a", 0, 0, 0.4168], ["N", "1b", "1/3", "2/3", 0.0893], ["F", "1c", "2/3", "1/3", 0.7134]], "relaxed_in": "r²SCAN", "starting_structure": "a calculated one from the Alexandria database"}, "ground_state": {"method": "r²SCAN", "program": "dft", "energy_above_hull_meV_per_atom": 16, "band_gap_eV": 2.35, "band_gap_with_spin_orbit_eV": 2.1, "magnetic_order": "none"}, "run_times": {"this_property": ["HSE06 single point with band energies, 2 runs (5 atoms): 11 s (48 k-points, bands at 1 k-point) and 19 s (108 k-points, bands at 2 k-points) on 16 vCPUs.", "HSE06+SOC single point with band energies (5 atoms, 48 k-points, bands at 1 k-point): 4.0 min on 16 vCPUs (Intel Xeon).", "Together these used 72 vCPU-minutes."]}}